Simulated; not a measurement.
{"formula": "Am(HF)(BF4)2F", "space_group": "P2_1/m", "property": "relaxed structure and formation energy", "method": {"name": "r²SCAN", "program": "dft", "known_error": "On compounds of Pa to Cm in our tests, with or without rVV10, it missed over 50 measured formation enthalpies by 0.07 to 0.08 eV per atom and 147 volumes by 2.2% on average."}, "notes": ["DFT took every step of the relaxation. No distortion of lower symmetry was looked for, except any that an order of spins or orbitals brings, so the crystal may be unstable against one.", "The values with spin–orbit coupling rest on a further run, with no atom moved and the spins started along c. All the others leave it out. With Pa to Cm we haven't tested the coupling's effect on the formation energy against measurement, and it can differ much between functionals and between programs.", "The hull is built from a list of measured and predicted phases of these elements, in the same method. Most of those were relaxed by a learned potential and then loosely by DFT, which in a few left the potential's cell as it was.", "In our tests the cohesive energies of Th to Cm missed by up to 1 eV per atom.", "The density takes Am's mass number as 243.", "A label such as B1 counts that element's sites, in the structure's order.", "Our list of phases has no other structure of this formula, so none was compared.", "Nearly all the compounds of Am from which the hull is built are copies of like elements' compounds, so a missing competing phase is likelier than usual.", "A partly filled 5f shell has several states in r²SCAN, and a calculation can end in one that is up to 0.1 eV per atom above the lowest, with another gap and another ranking of the magnetic orders. In our tests against measurement, r²SCAN bound trivalent americium too weakly, by about 0.8 eV for each Am atom, and tetravalent by 0.4. So it can make americium divalent where it really isn't.", "The moments on americium are the spins alone, without the orbital moment. In trivalent americium, the usual kind, the orbital moment cancels the spin, so americium may really have no moment.", "Americium has no stable isotope, so this crystal is radioactive.", "Its two gaps alone don't show whether spin–orbit coupling has inverted the bands.", "With spin–orbit coupling a gap in r²SCAN is usually too narrow, unless the bands are inverted, so it needn't be nearer the real one than the gap without.", "r²SCAN can choose the wrong magnetic order, or give one to a crystal that really has none."], "caution": "Some of these results are doubtful; see the notes after them.", "structure": {"cell": {"a": 7.133, "b": 5.956, "c": 8.675, "beta": 113.04}, "sites": [["Am", "2e", 0.2338, 0.25, 0.1538], ["B", "2e", 0.4267, 0.25, 0.8095], ["B", "2e", 0.7418, 0.25, 0.5502], ["H", "2e", 0.9445, 0.25, 0.3597], ["F", "2a", 0, 0, 0], ["F", "2e", 0.2823, 0.25, 0.8841], ["F", "2e", 0.3365, 0.25, 0.6402], ["F", "2e", 0.5755, 0.25, 0.3958], ["F", "2e", 0.9225, 0.25, 0.5234], ["F", "2e", 0.9476, 0.25, 0.2496], ["F", "4f", 0.2644, 0.5583, 0.3583], ["F", "4f", 0.447, 0.5583, 0.1306]], "relaxed_in": "r²SCAN", "before_relaxation": {"source": "a guess, made by putting other elements into another crystal's structure, with its cell estimated from like compounds, by learned potentials and a fit to DFT's volumes", "space_group": "P2_1/m", "cell": {"a": 7.085, "b": 5.856, "c": 8.783, "beta": 112.64}, "sites": [["Am", "2e", 0.2248, 0.25, 0.1573], ["B", "2e", 0.4304, 0.25, 0.8164], ["B", "2e", 0.7311, 0.25, 0.5478], ["H", "2e", 0.9463, 0.25, 0.3627], ["F", "2a", 0, 0, 0], ["F", "2e", 0.295, 0.25, 0.9002], ["F", "2e", 0.3262, 0.25, 0.6499], ["F", "2e", 0.5542, 0.25, 0.4032], ["F", "2e", 0.9052, 0.25, 0.5092], ["F", "2e", 0.9513, 0.25, 0.2533], ["F", "4f", 0.2629, 0.5541, 0.358], ["F", "4f", 0.4405, 0.5542, 0.1334]]}}, "values": {"formation_energy_eV_per_atom": -3.145, "energy_above_hull_meV_per_atom": 0, "cohesive_energy_eV_per_atom": 4.99, "band_gap_eV": 0.58, "gap_is_direct": true, "least_direct_gap_eV": 0.58, "density_g_per_cm3": 4.46, "volume_Å3_per_atom": 12.11, "magnetic_order": "ferromagnetic", "kind_of_order_is_decided_in_this_method": false, "net_moment_μB_per_formula_unit": 6.0, "formation_energy_with_spin_orbit_eV_per_atom": -3.155, "band_gap_with_spin_orbit_eV": 0.4, "dimensions_of_bonding": 3, "is_polar": false, "nearest_neighbours_Å": {"H–F": 0.96, "B–F": 1.35, "Am–F": 2.24}, "neighbours": {"Am": "9 F at 2.24 to 2.52 Å", "B1 and B2": "4 F at 1.35 to 1.42 Å", "H": "1 F at 0.96 Å, facing 1 F at 1.49 Å (F–H···F 176°)", "F1": "2 Am at 2.24 Å (180° apart)", "F2, F4, F7 and F8": "1 B at 1.40 to 1.42 Å and 1 Am at 2.44 to 2.52 Å", "F3 and F5": "1 B at 1.35 to 1.40 Å", "F6": "1 H at 0.96 Å and 1 Am at 2.49 Å"}, "lowest_mixture_of_other_formulas": [{"formula": "Am(BF4)3", "space_group": "P6_3/m", "share_of_atoms": 0.762, "formation_energy_eV_per_atom": -3.303, "structure_is_by_analogy": true}, {"formula": "HF", "space_group": "Cmc2_1", "share_of_atoms": 0.143, "formation_energy_eV_per_atom": -1.647, "structure_is_from": "our own calculations"}, {"formula": "AmF3", "space_group": "P6_3cm", "share_of_atoms": 0.095, "formation_energy_eV_per_atom": -4.032, "structure_is_by_analogy": true}], "energy_above_that_mixture_meV_per_atom": -10}, "notes_on_the_results": {"notes": ["Through its 9 F, Am shares corners with 2 Am and 6 B. Through its 4 F, each B shares corners with 3 Am.", "The formation energy is relative to distorted double hcp Am (antiferromagnetic in r²SCAN, unlike the real metal), α-rhombohedral B, H₂ molecules and F₂ molecules.", "The relaxed crystal is itself among the listed phases, one built by analogy with a form of NdB₂HF₁₀.", "The magnetic order is undecided, since the lowest states are too close to rank with confidence.", "The band gap is direct, at Γ. Both edges of the gap belong to the majority spin. r²SCAN puts the filled 5f levels of americium too high and the empty ones too low, so the real gap may be much wider than r²SCAN's, as it was by 1.5 to 2 eV in our tests of three dioxides."]}, "run_times": {"relaxation_and_ground_state": ["r²SCAN single point, 21 runs (spin-polarised): from 10 s (28 atoms, 36 k-points, light settings) to 6.4 min (112 atoms, 12 k-points, light settings) on 16 vCPUs, summing to 27 min.", "r²SCAN relaxation (28 atoms, 64 k-points, spin-polarised, 11 steps): 7.2 min on 16 vCPUs (Intel Xeon).", "r²SCAN single point with band energies, 3 runs (28 atoms, spin-polarised): from 37 s (120 k-points, bands at 5 k-points) to 2.4 min (120 k-points, bands at 127 k-points) on 16 vCPUs, summing to 4.2 min.", "r²SCAN+SOC single point with band energies, 2 runs (28 atoms, 36 k-points): 3.3 min (bands at 12 k-points) and 28 min (with a search for the band edges over many further k-points) on 16 vCPUs (Intel Xeon).", "Together these used 19 vCPU-hours."]}}